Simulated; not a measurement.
{"material": "WTeSe on MoS₂", "family": "stacked monolayers of transition-metal dichalcogenides", "design": {"first": "MoS2", "second": "WTeSe"}, "what": "The band offsets of one monolayer on another. The barrier for an electron is the second sheet's conduction edge less the first's, and for a hole the first's valence edge less the second's. Where a sheet's two faces are of different elements, the one named last faces the other sheet. A polar sheet's free structure may be given either way up. No sheet's stability was tested. Structures are Cartesian, in Å.", "method": "Each free sheet is relaxed in r²SCAN+rVV10 within its structure type, after a rough relaxation in PBEsol. Its band edges against the vacuum are HSE06's, with r²SCAN's shift by spin–orbit coupling. A slightly strained common cell, relaxed in r²SCAN+rVV10, adds the dipole that joining makes. It stands for a twisted or incommensurate stack, on which the spacing and binding depend. The sheets' mixing of states and screening of each other are left out, as are excitons, and an alloy is one ordered cell. All is in VASP, without spin polarisation.", "check_against_measurements": {"summary": "Five measured barriers for electrons, all between dichalcogenides of Mo, W or Pt, were missed by 0.07 eV on average, and the difference between two that share a sheet by 0.13 eV, against 0.29 for predicting no change. Three are differences of excitons' energies that neglect their binding, so are probably too small (Baranowski 2017, Catanzaro 2023, Zhao 2024), one is converted from a valence offset (Li 2021, with Goryca 2019's gaps), and the only one from tunnelling spectra was missed by 0.26 eV (Zhang 2025). No polar sheet, no sheet of Zr, Hf or Pd, and no gap or binding energy was checked.", "properties": {"barrier for electrons": {"bar": "missed, with only five measured junctions and four independent changes, where it asks for six of each (their error in a change was 0.13 eV, against 0.29 for predicting none)", "least_change_taken_as_resolved": "0.3 eV"}}, "failed": {"barrier for holes": "an error in a change of 1.12 eV, against a bar of 0.35 and 1.07 for predicting no change, mostly through three doubtful measurements among nine"}}, "caution": "Some of these results are doubtful; see the notes after them.", "first": {"name": "MoS2", "formula": "MoS2", "structure_type": "trigonal prisms, like MoS₂", "edges_against_the_facing_vacuum_eV": {"r2SCAN": {"valence": -6.111, "conduction": -4.344}, "HSE06": {"valence": -6.361, "conduction": -4.207}, "HSE06_with_spin_orbit_shift": {"valence": -6.286, "conduction": -4.212}}, "edges_in_this_cell's_zone": ["K", "K"], "gap_eV": 2.074, "least_direct_gap_eV": 2.074, "vacuum_rise_from_far_to_facing_side_eV": 0.0, "before_relaxing": {"symbols": ["S", "Mo", "S"], "cell": [[3.1571, 0.0, 0.0], [-1.57855, 2.734129, 0.0], [0.0, 0.0, 17.153204]], "positions": [[-0.0, 1.822753, 7.0], [0.0, 0.0, 8.576602], [-0.0, 1.822753, 10.153204]]}, "relaxed": {"symbols": ["S", "Mo", "S"], "cell": [[3.174149, 0.0, 0.0], [-1.587075, 2.748894, 0.0], [0.0, 0.0, 17.111484]], "positions": [[-0.0, 1.832596, 7.0], [-0.0, 0.0, 8.555742], [-0.0, 1.832596, 10.111484]]}}, "second": {"name": "WTeSe", "formula": "WTeSe", "structure_type": "trigonal prisms, like MoS₂", "edges_against_the_facing_vacuum_eV": {"r2SCAN": {"valence": -5.487, "conduction": -4.011}, "HSE06": {"valence": -5.675, "conduction": -3.876}, "HSE06_with_spin_orbit_shift": {"valence": -5.42, "conduction": -3.926}}, "edges_in_this_cell's_zone": ["K", "K"], "gap_eV": 1.493, "least_direct_gap_eV": 1.493, "vacuum_rise_from_far_to_facing_side_eV": 0.772, "before_relaxing": {"symbols": ["Se", "W", "Te"], "cell": [[3.3667, 0.0, 0.0], [-1.68335, 2.915648, 0.0], [0.0, 0.0, 17.626594]], "positions": [[-0.0, 1.943765, 7.0], [0.0, 0.0, 8.681272], [-0.0, 1.943765, 10.626594]]}, "relaxed": {"symbols": ["Se", "W", "Te"], "cell": [[3.420132, 0.0, 0.0], [-1.710066, 2.961921, 0.0], [0.0, 0.0, 17.471381]], "positions": [[-0.0, 1.974614, 7.0], [-0.0, 0.0, 8.614194], [-0.0, 1.974614, 10.471381]]}}, "alignment": "type II, with electrons in MoS₂ and holes in WTeSe, 1.25 eV apart", "barriers_from_first_into_second_eV": {"electron": 0.245, "hole": -0.825}, "stack": {"principal_strains": [[-0.0056, -0.0056], [0.0057, 0.0057]], "spacing_A": 3.449, "rigid_binding_meV_per_A2": 17.72, "rise_of_second_sheet_by_the_dipole_eV": -0.041, "before_relaxing": {"symbols": ["S", "Mo", "S", "S", "Mo", "S", "S", "Mo", "S", "S", "Mo", "S", "S", "Mo", "S", "S", "Mo", "S", "S", "Mo", "S", "S", "Mo", "S", "S", "Mo", "S", "S", "Mo", "S", "S", "Mo", "S", "S", "Mo", "S", "S", "Mo", "S", "S", "Mo", "S", "S", "Mo", "S", "S", "Mo", "S", "S", "Mo", "S", "S", "Mo", "S", "S", "Mo", "S", "Se", "W", "Te", "Se", "W", "Te", "Se", "W", "Te", "Se", "W", "Te", "Se", "W", "Te", "Se", "W", "Te", "Se", "W", "Te", "Se", "W", "Te", "Se", "W", "Te", "Se", "W", "Te", "Se", "W", "Te", "Se", "W", "Te", "Se", "W", "Te", "Se", "W", "Te", "Se", "W", "Te", "Se", "W", "Te"], "cell": [[13.758381, 0.0, 0.0], [6.879192, 11.915107, 0.0], [0.0, 0.0, 23.921865]], "positions": [[12.310131, 3.344592, 7.0], [14.120444, 3.135554, 8.555742], [12.310131, 3.344592, 10.111484], [9.413629, 2.09037, 7.0], [11.223943, 1.881333, 8.555742], [9.413629, 2.09037, 10.111484], [6.517128, 0.836148, 7.0], [8.327441, 0.627111, 8.555742], [6.517128, 0.836148, 10.111484], [15.568695, 7.734368, 7.0], [17.379008, 7.525331, 8.555742], [15.568695, 7.734368, 10.111484], [12.672194, 6.480146, 7.0], [14.482507, 6.271109, 8.555742], [12.672194, 6.480146, 10.111484], [9.775692, 5.225924, 7.0], [11.586006, 5.016887, 8.555742], [9.775692, 5.225924, 10.111484], [6.879191, 3.971703, 7.0], [8.689504, 3.762665, 8.555742], [6.879191, 3.971703, 10.111484], [3.98269, 2.717481, 7.0], [5.793003, 2.508444, 8.555742], [3.98269, 2.717481, 10.111484], [1.086188, 1.463259, 7.0], [2.896501, 1.254222, 8.555742], [1.086188, 1.463259, 10.111484], [11.948068, 0.209037, 7.0], [0.0, 0.0, 8.555742], [11.948068, 0.209037, 10.111484], [15.930758, 10.869922, 7.0], [17.741071, 10.660885, 8.555742], [15.930758, 10.869922, 10.111484], [13.034257, 9.6157, 7.0], [14.84457, 9.406663, 8.555742], [13.034257, 9.6157, 10.111484], [10.137755, 8.361479, 7.0], [11.948069, 8.152441, 8.555742], [10.137755, 8.361479, 10.111484], [7.241254, 7.107257, 7.0], [9.051567, 6.89822, 8.555742], [7.241254, 7.107257, 10.111484], [4.344753, 5.853035, 7.0], [6.155066, 5.643998, 8.555742], [4.344753, 5.853035, 10.111484], [15.206632, 4.598813, 7.0], [3.258564, 4.389776, 8.555742], [15.206632, 4.598813, 10.111484], [10.499818, 11.497033, 7.0], [12.310132, 11.287996, 8.555742], [10.499818, 11.497033, 10.111484], [7.603317, 10.242811, 7.0], [9.41363, 10.033774, 8.555742], [7.603317, 10.242811, 10.111484], [18.465197, 8.98859, 7.0], [6.517129, 8.779552, 8.555742], [18.465197, 8.98859, 10.111484], [7.189191, 8.113404, 13.450484], [5.469394, 9.10633, 15.064678], [7.189191, 8.113404, 16.921865], [10.628787, 8.113404, 13.450484], [8.908989, 9.10633, 15.064678], [10.628787, 8.113404, 16.921865], [14.068382, 8.113404, 13.450484], [12.348584, 9.10633, 15.064678], [14.068382, 8.113404, 16.921865], [17.507977, 8.113404, 13.450484], [15.78818, 9.10633, 15.064678], [17.507977, 8.113404, 16.921865], [5.469393, 5.134628, 13.450484], [3.749596, 6.127553, 15.064678], [5.469393, 5.134628, 16.921865], [8.908989, 5.134628, 13.450484], [7.189191, 6.127553, 15.064678], [8.908989, 5.134628, 16.921865], [12.348584, 5.134628, 13.450484], [10.628786, 6.127553, 15.064678], [12.348584, 5.134628, 16.921865], [15.788179, 5.134628, 13.450484], [14.068382, 6.127553, 15.064678], [15.788179, 5.134628, 16.921865], [3.749595, 2.155851, 13.450484], [2.029798, 3.148777, 15.064678], [3.749595, 2.155851, 16.921865], [7.189191, 2.155851, 13.450484], [5.469393, 3.148777, 15.064678], [7.189191, 2.155851, 16.921865], [10.628786, 2.155851, 13.450484], [8.908988, 3.148777, 15.064678], [10.628786, 2.155851, 16.921865], [14.068381, 2.155851, 13.450484], [12.348584, 3.148777, 15.064678], [14.068381, 2.155851, 16.921865], [8.908989, 11.092181, 13.450484], [0.31, 0.17, 15.064678], [8.908989, 11.092181, 16.921865], [12.348585, 11.092181, 13.450484], [3.749595, 0.17, 15.064678], [12.348585, 11.092181, 16.921865], [15.78818, 11.092181, 13.450484], [7.189191, 0.17, 15.064678], [15.78818, 11.092181, 16.921865], [19.227775, 11.092181, 13.450484], [10.628786, 0.17, 15.064678], [19.227775, 11.092181, 16.921865]]}, "relaxed": {"symbols": ["S", "Mo", "S", "S", "Mo", "S", "S", "Mo", "S", "S", "Mo", "S", "S", "Mo", "S", "S", "Mo", "S", "S", "Mo", "S", "S", "Mo", "S", "S", "Mo", "S", "S", "Mo", "S", "S", "Mo", "S", "S", "Mo", "S", "S", "Mo", "S", "S", "Mo", "S", "S", "Mo", "S", "S", "Mo", "S", "S", "Mo", "S", "S", "Mo", "S", "S", "Mo", "S", "Se", "W", "Te", "Se", "W", "Te", "Se", "W", "Te", "Se", "W", "Te", "Se", "W", "Te", "Se", "W", "Te", "Se", "W", "Te", "Se", "W", "Te", "Se", "W", "Te", "Se", "W", "Te", "Se", "W", "Te", "Se", "W", "Te", "Se", "W", "Te", "Se", "W", "Te", "Se", "W", "Te", "Se", "W", "Te"], "cell": [[13.758381, 0.0, 0.0], [6.879192, 11.915107, 0.0], [0.0, 0.0, 24.032903]], "positions": [[12.310105, 3.344392, 7.001712], [14.120202, 3.134065, 8.562677], [12.31054, 3.343935, 10.130232], [9.412925, 2.090624, 7.00054], [11.222912, 1.882393, 8.56312], [9.410599, 2.090101, 10.126049], [6.517294, 0.836625, 7.000722], [8.326881, 0.627203, 8.562614], [6.515426, 0.834117, 10.127742], [15.568402, 7.73327, 7.001043], [17.379368, 7.525929, 8.56333], [15.570662, 7.732513, 10.127469], [12.671606, 6.48111, 7.000974], [14.482173, 6.271216, 8.563799], [12.670744, 6.482933, 10.126635], [9.775504, 5.225755, 7.000274], [11.587191, 5.01705, 8.562967], [9.780265, 5.225747, 10.122922], [6.8793, 3.971635, 7.002156], [8.689342, 3.763034, 8.563548], [6.879642, 3.972986, 10.128685], [3.983225, 2.718042, 7.0], [5.79405, 2.508622, 8.563277], [3.984419, 2.72167, 10.119735], [1.087146, 1.462203, 7.000721], [2.897783, 1.25442, 8.562679], [1.090367, 1.460588, 10.124029], [11.948468, 0.210241, 7.00078], [-0.000108, -0.000308, 8.563904], [11.946506, 0.214434, 10.124675], [15.930669, 10.869976, 7.000473], [17.742255, 10.661439, 8.562159], [15.932216, 10.868353, 10.117232], [13.035426, 9.615859, 7.001069], [14.844634, 9.405477, 8.562826], [13.03514, 9.616462, 10.12779], [10.137721, 8.361382, 7.000685], [11.947995, 8.153144, 8.56307], [10.1346, 8.36355, 10.119285], [7.241563, 7.106605, 7.000385], [9.051586, 6.89764, 8.561884], [7.241306, 7.102592, 10.124313], [4.345023, 5.852952, 7.000664], [6.154495, 5.643165, 8.563161], [4.343295, 5.855625, 10.127351], [15.206779, 4.59899, 7.000888], [3.258214, 4.390733, 8.562133], [15.203471, 4.595347, 10.121956], [10.499756, 11.497483, 7.001517], [12.310365, 11.287895, 8.563341], [10.501758, 11.497472, 10.129288], [7.60217, 10.242615, 7.001025], [9.412666, 10.034999, 8.563011], [7.600531, 10.240903, 10.127603], [18.465746, 8.988698, 7.001374], [6.517624, 8.778687, 8.563442], [18.467323, 8.990021, 10.127254], [7.188251, 8.116443, 13.574498], [5.468809, 9.10589, 15.182806], [7.189416, 8.11337, 17.03252], [10.631845, 8.112139, 13.578578], [8.908948, 9.106554, 15.18214], [10.628752, 8.113255, 17.032771], [14.066731, 8.113886, 13.571584], [12.349085, 9.106532, 15.182714], [14.068567, 8.113304, 17.03218], [17.50701, 8.111398, 13.572499], [15.787718, 9.105535, 15.182155], [17.507911, 8.113433, 17.032443], [5.470133, 5.134676, 13.572435], [3.750086, 6.127473, 15.183265], [5.469549, 5.134438, 17.032378], [8.905231, 5.134597, 13.575773], [7.188607, 6.12778, 15.18257], [8.909123, 5.134594, 17.032533], [12.347612, 5.132019, 13.572278], [10.628609, 6.126627, 15.182482], [12.348623, 5.134816, 17.032383], [15.791571, 5.137445, 13.576488], [14.067959, 6.127541, 15.181536], [15.788147, 5.134397, 17.03259], [3.748027, 2.15186, 13.578052], [2.029298, 3.148745, 15.182319], [3.749583, 2.155994, 17.032744], [7.190045, 2.156286, 13.571808], [5.469539, 3.148495, 15.1818], [7.189222, 2.155839, 17.032207], [10.632149, 2.156526, 13.572842], [8.90893, 3.148241, 15.181927], [10.628699, 2.155587, 17.032464], [14.064841, 2.158868, 13.574226], [12.348227, 3.148862, 15.183758], [14.068743, 2.155729, 17.03249], [8.909944, 11.093122, 13.571874], [0.309892, 0.169821, 15.181421], [8.908924, 11.092002, 17.032256], [12.347771, 11.093057, 13.571022], [3.74931, 0.169014, 15.183356], [12.348748, 11.092113, 17.032418], [15.786743, 11.094047, 13.580534], [7.18827, 0.17043, 15.182764], [15.788354, 11.092096, 17.032903], [19.228234, 11.088723, 13.573816], [10.629351, 0.169986, 15.182446], [19.22781, 11.092253, 17.032364]]}}, "notes_on_the_results": {"warnings": ["One barrier is too near zero for this method to settle the type of alignment."]}, "run_times": ["r²SCAN+rVV10 relaxation of a free sheet in VASP, on 10×10 k-points (3 atoms): 214 s on 16 vCPUs (AMD EPYC).", "r²SCAN and HSE06 bands of a free sheet in VASP, on 18×18 k-points, 2 runs (3 atoms): 207 to 241 s each on 16 vCPUs (AMD EPYC, Intel Xeon).", "r²SCAN bands of a free sheet with spin–orbit coupling in VASP, on 36×36 k-points, 2 runs (3 atoms): 238 to 333 s each on 16 vCPUs (AMD EPYC).", "r²SCAN+rVV10 relaxation of a free sheet in VASP, on 9×9 k-points (3 atoms): 325 s on 16 vCPUs (Intel Xeon).", "r²SCAN+rVV10 search for the stack's spacing in VASP, on 2×2 k-points (105 atoms): 1,591 s on 60 vCPUs (Intel Xeon).", "r²SCAN+rVV10 relaxation of the stack in VASP, on 2×2 k-points (105 atoms): 5,728 s on 60 vCPUs (Intel Xeon).", "r²SCAN+rVV10 energy and dipole of the stack in VASP, on 2×2 k-points (105 atoms): 4,478 s on 60 vCPUs (Intel Xeon).", "r²SCAN+rVV10 energy and dipole of the stack's lower sheet in VASP, on 2×2 k-points (57 atoms): 845 s on 60 vCPUs (AMD EPYC).", "r²SCAN+rVV10 energy and dipole of the stack's upper sheet in VASP, on 2×2 k-points (48 atoms): 1,551 s on 60 vCPUs (Intel Xeon)."]}